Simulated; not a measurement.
{"subject": "A step of wet etching: the Al–P bond of Al(OH)₂(H₂O)–PH₂, attacked in water by H₃PO₄, with 3 further water molecules", "context": "The cluster is a free molecule that stands for one site of AlP, with no lattice to hold it. A metal starts with at most four neighbours here, fewer than it has in many solids, and so may react far more easily than its film. Its levels include its uptake of water, which is taken to be fast, so they aren't like for like with a nonmetal's. It can take up only the case's own few waters, which it shares with any second metal, so it may still have too few. The etchant is met in hot phosphoric acid. Clusters and etchants are crossed systematically, so this needn't be a workable etch, and one step's rate isn't a film's etch rate.", "cluster_smiles": "[OH][Al:1]([OH])(<-[OH2])[PH2:2]", "etchant_smiles": "[OH:3]P(O)(O)=O", "numbered_atoms": "1 is the centre, 2 leaves it, and 3 or an atom like it attacks. Protons on N, O, S and halogens are free to move, so the names are of the starting forms.", "total_charge": 0, "method": {"search": "A learned potential (OrbMol-v2), with a correction for the solvent that we fitted to DFT, searched at random for the complexes, intermediates and saddles, with protons passing directly or by way of the other molecules. It kept only paths on which the named etchant breaks the named bond, though a water may bind the centre too, and which leave the cluster's other bonds whole. So an attack by another of the molecules, on another bond or on a capping group may be faster. Most of that search ran on a quicker network that we taught to copy the potential, which then refined the lowest. A second search tried more of the waters on each metal, and other ways of sharing them and their protons, at the minima and saddles of the likelier paths, and a third did so again at those that then seemed to decide the barrier. DFT converged those that seemed clearly lower, and ωB97M-V chose among them. B3LYP-D4 binds each of a metal's ligands about 10 kJ/mol more weakly than ωB97M-V. That, and its liking for H₃O⁺, were then allowed for in choosing those forms, the paths and the side wells. All structures are closed shells, so no path by way of radicals, or of the solid's own electrons and holes, was searched.", "structures_and_vibrations": "B3LYP-D4 in PySCF, in a C-PCM continuum of water with SMD's radii (but at least 2 Å for metals), then converged the lowest candidates, followed each saddle downhill to both its ends by relaxations in short steps, and gave the vibrations, by differences of its forces. Its basis is def2-SVP on H to F, and def2-TZVP on heavier atoms without the main groups' f functions, with diffuse functions on N, chalcogens and halogens. Every structure, vibration and energy here is from DFT or beyond. ", "energies": "Final energies are single points by PySCF, in the def2-TZVPD basis with density fitting, in SMD's continuum of water at 25 °C, with SMD18's radii for Br and I and at least 2 Å for each metal. Elements past Kr have def2's scalar-relativistic core potentials, and there is no other relativity, no spin–orbit coupling and no counterpoise correction. The second continuum is C-PCM, with 1.2 times the van der Waals radii (1.32 Å for H, and at least 2.4 Å for metals) and no surface tensions. The values in a vacuum are on the same structures. There most ions with two or more negative charges don't bind their last electrons, which only the basis holds in. CCSD(T) is a composite estimate of its basis limit in a vacuum, with ωB97M-V's solvation energy added: Hartree–Fock in quadruple zeta, MP2's correlation extrapolated from triple and quadruple zeta (both by PySCF), and Psi4's DLPNO-CCSD(T) less its local MP2 in triple zeta, with its normal cut-offs, but for a tight one on pairs and looser ones on triples. The bases are jun-cc-pV(n+d)Z for H, B to F and Al to Cl, cc-pwCVnZ for the d block, and aug-cc-pwCVnZ less its highest diffuse shell for the heavier p block, with core potentials from Cu on. The d block's outer cores and the heavier p block's d shells are correlated, and other cores are frozen. On 14 small reactions of ours, the local approximation was 0.014 eV (0.6% of their mean size) from canonical CCSD(T) on average, and at most 0.04 eV (3%), and bound every complex a little too weakly.", "charges_and_bond_orders": "Charges, Wiberg's bond orders (both in intrinsic atomic orbitals) and frontier levels are ωB97M-V's in SMD. Atoms are numbered by their lines in that point's own structure, and angles are in degrees.", "free_energies": "A free energy adds to each method's energy the zero-point and thermal terms of a rigid rotor and harmonic oscillator, with Grimme's free-rotor entropy for soft modes, at 1 mol/L. Each state is the lowest arrangement that was found for it, with no symmetry number or entropy of conformers, so values are for one bond. Changes of conformer and of hydrogen bonds, the moves of protons away from an intermediate's centre or within the reactants' and products' complexes, and a metal's uptake of water are all taken to be fast.", "barriers_and_rates": "The barrier is the largest rise in free energy along the path, from the separate reactants, their complex, or any intermediate that is reached before that rise's top. B3LYP-D4, with estimated thermal terms, judges which minima off the path are so reached. But where such a minimum seemed deep enough to raise the barrier, and its way in lay within about 30 kJ/mol of that top, ωB97M-V at 25 °C settles it for all methods. Every method's barrier is along the path that is lowest by ωB97M-V, which needn't be its own lowest. Rates are Eyring's, with no tunnelling or recrossing. The continuum is that of pure water at 25 °C at every temperature, which is a rough stand-in for a hot or concentrated bath, and its own entropy is counted in the energy. Bringing molecules together costs a gas's entropy here, so a barrier from the separate reactants probably grows too fast with temperature, by roughly 15 kJ/mol in 100 K, and these rates give no reliable activation energy."}, "known_errors": "These calculations missed their check against measurements, in every method. On 31 measured rates of molecules in water, ωB97M-V's barriers are 13 kJ/mol (17%) off on average, which is over a hundredfold in rate. It orders 49 of 53 clearly different pairs of molecules' rates rightly, but its differences are about as far off as the measured ones are large. Against 19 etch rates of Si, Ge and their compounds, each taken as one site's barrier, it's 27 kJ/mol (30%) off, and orders only 16 of 21 clear pairs rightly, so it doesn't predict selectivities. Its 22 activation energies are 30 kJ/mol (51%) too low on average. No molecule tested an oxidation, fluoride's attack on Si, or any bond of Si or Ge but Si–O, and nothing tested HfO₂, ZrO₂, a low-k film or any III–V compound but AlN. For metals, ωB97M-V's barriers are 15 kJ/mol (29%) too low on average for eight exchanges on dissolved Al and Ga. Against nine etch rates of metals' oxides they are 44 (54%) too low, and order only 8 of 14 clear pairs rightly. In our own tests, three new searches in place of the one, with an earlier and less thorough way of following them up, moved 102 barriers by 4 kJ/mol (6%) on average, 13 of them by over 10, and by at most 26. Converging and vibrating the structures again in a triple-zeta basis on every atom moved 21 smaller cases' barriers by 1.2 kJ/mol (1.4%) on average, and by at most 4. The forces leave out the grid's response. Adding it, on a finer grid, moved 34 structures' free energies by 0.3 kJ/mol on average (0.4% of a typical barrier), and by at most 3.", "separate_reactants": {"about": "The zero of every level is the cluster alone at 1 mol/L, and the etchant together with its waters at 1 mol/L, each in the continuum. Its metal has taken up no more water there, so the other levels include any that it then binds.", "cluster": {"centre": "Al2", "centre's_charge": 1.37, "centre's_neighbours": [{"atoms": "Al2–P5", "group": "PH₂, which leaves", "length_ang": 2.36, "bond_order": 0.81, "charge": -0.38}, {"atoms": "Al2–O1", "group": "OH", "length_ang": 1.745, "bond_order": 0.64, "charge": -0.99, "hydrogen_bonds_accepted": 0, "angle_from_the_leaving_atom": 114}, {"atoms": "Al2–O3", "group": "OH", "length_ang": 1.744, "bond_order": 0.65, "charge": -0.99, "hydrogen_bonds_accepted": 0, "angle_from_the_leaving_atom": 116}, {"atoms": "Al2–O4", "group": "OH₂", "length_ang": 1.909, "bond_order": 0.35, "charge": -0.7, "hydrogen_bonds_accepted": 0, "angle_from_the_leaving_atom": 111}], "highest_filled_eV": -8.719, "lowest_empty_eV": 0.568}, "etchant_with_its_waters": {"molecules": "H₃PO₄ + 3 H₂O", "highest_filled_eV": -11.023, "imaginary_modes_counted_as_real_per_cm": ["14i"]}}, "mechanism": "binding first: the metal takes a new group, beside its waters or in place of one, and the bond breaks afterwards", "lowest_path_found": [{"point": "the reactants' complex", "molecules": "AlH₆PO₃ + H₃PO₄ + 3 H₂O", "free_energy_at_25_C_kJ_per_mol": {"ωB97M-V": -11.9, "PBE0-D3(BJ)": -28.1, "r²SCAN-D4": -29.4, "LC-ωPBE-D3(BJ)": -15.8, "ωB97M-V in C-PCM": -18.3}, "energy_without_thermal_terms_by_ωB97M-V_kJ_per_mol": -82.2, "centre": "Al2", "centre's_charge": 1.36, "centre's_neighbours": [{"atoms": "Al2–P5", "group": "PH₂, which leaves", "length_ang": 2.349, "bond_order": 0.87, "charge": -0.34}, {"atoms": "Al2–O1", "group": "OH", "length_ang": 1.779, "bond_order": 0.54, "charge": -0.88, "hydrogen_bonds_accepted": 2, "angle_from_the_leaving_atom": 118}, {"atoms": "Al2–O3", "group": "OH", "length_ang": 1.767, "bond_order": 0.57, "charge": -0.89, "hydrogen_bonds_accepted": 1, "angle_from_the_leaving_atom": 116}, {"atoms": "Al2–O4", "group": "OH₂", "length_ang": 1.845, "bond_order": 0.43, "charge": -0.75, "hydrogen_bonds_accepted": 0, "angle_from_the_leaving_atom": 107}]}, {"point": "saddle 1", "what": "Between the two ends of its descents, Al2–O8 forms and H20 moves from O6 to O1.", "unstable_mode_per_cm": "486i", "that_mode_mostly_changes": ["O1–H20", "O6–H20"], "free_energy_at_25_C_kJ_per_mol": {"ωB97M-V": 2.5, "PBE0-D3(BJ)": -5.9, "r²SCAN-D4": -12.2, "LC-ωPBE-D3(BJ)": -3.4, "ωB97M-V in C-PCM": -7.3}, "energy_without_thermal_terms_by_ωB97M-V_kJ_per_mol": -56.8, "note": "By ωB97M-V, with the thermal terms, it lies under a neighbouring minimum, and so is no barrier from that side.", "centre": "Al2", "centre's_charge": 1.3, "centre's_neighbours": [{"atoms": "Al2–P5", "group": "PH₂, which leaves", "length_ang": 2.363, "bond_order": 0.82, "charge": -0.36}, {"atoms": "Al2–O1", "group": "OH", "length_ang": 1.805, "bond_order": 0.5, "charge": -0.84, "hydrogen_bonds_accepted": 1, "angle_from_the_leaving_atom": 123}, {"atoms": "Al2–O3", "group": "OH₂", "length_ang": 1.931, "bond_order": 0.38, "charge": -0.72, "hydrogen_bonds_accepted": 0, "angle_from_the_leaving_atom": 97}, {"atoms": "Al2–O4", "group": "OH", "length_ang": 1.783, "bond_order": 0.55, "charge": -0.9, "hydrogen_bonds_accepted": 2, "angle_from_the_leaving_atom": 121}, {"atoms": "Al2–O8", "group": "OH(P)", "length_ang": 2.213, "bond_order": 0.24, "charge": -0.83, "hydrogen_bonds_accepted": 0, "angle_from_the_leaving_atom": 86}], "other_changing_bonds": [{"atoms": "O1–H20", "length_ang": 1.255, "bond_order": 0.36}, {"atoms": "O6–H20", "length_ang": 1.156, "bond_order": 0.47}]}, {"point": "intermediate 1", "what": "an intermediate with the bond whole, and a new group other than water on the metal", "molecules": "AlH₉P₂O₇ + 3 H₂O", "free_energy_at_25_C_kJ_per_mol": {"ωB97M-V": 3.7, "PBE0-D3(BJ)": -3.6, "r²SCAN-D4": -9.0, "LC-ωPBE-D3(BJ)": -0.2, "ωB97M-V in C-PCM": 1.1}, "energy_without_thermal_terms_by_ωB97M-V_kJ_per_mol": -68.6, "centre": "Al2", "centre's_charge": 1.3, "centre's_neighbours": [{"atoms": "Al2–P5", "group": "PH₂, which leaves", "length_ang": 2.369, "bond_order": 0.82, "charge": -0.36}, {"atoms": "Al2–O1", "group": "OH₂", "length_ang": 1.858, "bond_order": 0.42, "charge": -0.74, "hydrogen_bonds_accepted": 0, "angle_from_the_leaving_atom": 120}, {"atoms": "Al2–O3", "group": "OH", "length_ang": 1.766, "bond_order": 0.6, "charge": -0.93, "hydrogen_bonds_accepted": 1, "angle_from_the_leaving_atom": 124}, {"atoms": "Al2–O4", "group": "OH₂", "length_ang": 2.009, "bond_order": 0.33, "charge": -0.69, "hydrogen_bonds_accepted": 0, "angle_from_the_leaving_atom": 92}, {"atoms": "Al2–O8", "group": "OH(P)", "length_ang": 2.007, "bond_order": 0.33, "charge": -0.84, "hydrogen_bonds_accepted": 0, "angle_from_the_leaving_atom": 92}]}, {"point": "saddle 2", "what": "Between the two ends of its descents, H21 moves from O8 to O13, H26 moves from O12 to O10 and H27 moves from O13 to O12.", "unstable_mode_per_cm": "652i", "that_mode_mostly_changes": ["O13–H21", "O8–H21"], "free_energy_at_25_C_kJ_per_mol": {"ωB97M-V": 2.9, "PBE0-D3(BJ)": -7.9, "r²SCAN-D4": -15.2, "LC-ωPBE-D3(BJ)": -3.7, "ωB97M-V in C-PCM": 3.2}, "energy_without_thermal_terms_by_ωB97M-V_kJ_per_mol": -64.1, "note": "By ωB97M-V, with the thermal terms, it lies under a neighbouring minimum, and so is no barrier from that side.", "centre": "Al2", "centre's_charge": 1.3, "centre's_neighbours": [{"atoms": "Al2–P5", "group": "PH₂, which leaves", "length_ang": 2.375, "bond_order": 0.81, "charge": -0.37}, {"atoms": "Al2–O1", "group": "OH₂", "length_ang": 1.862, "bond_order": 0.42, "charge": -0.74, "hydrogen_bonds_accepted": 0, "angle_from_the_leaving_atom": 119}, {"atoms": "Al2–O3", "group": "OH", "length_ang": 1.771, "bond_order": 0.59, "charge": -0.93, "hydrogen_bonds_accepted": 1, "angle_from_the_leaving_atom": 124}, {"atoms": "Al2–O4", "group": "OH₂", "length_ang": 2.032, "bond_order": 0.31, "charge": -0.69, "hydrogen_bonds_accepted": 0, "angle_from_the_leaving_atom": 91}, {"atoms": "Al2–O8", "group": "OH(P)", "length_ang": 1.954, "bond_order": 0.37, "charge": -0.9, "hydrogen_bonds_accepted": 0, "angle_from_the_leaving_atom": 92}], "other_changing_bonds": [{"atoms": "O8–H21", "length_ang": 1.195, "bond_order": 0.42}, {"atoms": "O13–H21", "length_ang": 1.228, "bond_order": 0.4}]}, {"point": "intermediate 2", "what": "an intermediate with the bond whole, and a new group other than water on the metal", "molecules": "AlH₉P₂O₇ + 3 H₂O", "free_energy_at_25_C_kJ_per_mol": {"ωB97M-V": -40.6, "PBE0-D3(BJ)": -42.7, "r²SCAN-D4": -47.8, "LC-ωPBE-D3(BJ)": -39.6, "ωB97M-V in C-PCM": -52.8}, "energy_without_thermal_terms_by_ωB97M-V_kJ_per_mol": -124.5, "centre": "Al2", "centre's_charge": 1.28, "centre's_neighbours": [{"atoms": "Al2–P5", "group": "PH₂, which leaves", "length_ang": 2.377, "bond_order": 0.81, "charge": -0.37}, {"atoms": "Al2–O1", "group": "OH", "length_ang": 1.786, "bond_order": 0.57, "charge": -0.93, "hydrogen_bonds_accepted": 1, "angle_from_the_leaving_atom": 124}, {"atoms": "Al2–O3", "group": "OH₂", "length_ang": 1.981, "bond_order": 0.34, "charge": -0.72, "hydrogen_bonds_accepted": 0, "angle_from_the_leaving_atom": 95}, {"atoms": "Al2–O4", "group": "OH₂", "length_ang": 2.032, "bond_order": 0.32, "charge": -0.71, "hydrogen_bonds_accepted": 0, "angle_from_the_leaving_atom": 91}, {"atoms": "Al2–O6", "group": "O(P)", "length_ang": 1.792, "bond_order": 0.5, "charge": -1.01, "hydrogen_bonds_accepted": 0, "angle_from_the_leaving_atom": 118}]}, {"point": "saddle 3", "what": "Between the two ends of its descents, H20 moves from O6 to P5.", "unstable_mode_per_cm": "1196i", "that_mode_mostly_changes": ["O6–H20", "P5–H20"], "free_energy_at_25_C_kJ_per_mol": {"ωB97M-V": -8.5, "PBE0-D3(BJ)": -14.8, "r²SCAN-D4": -28.2, "LC-ωPBE-D3(BJ)": -17.6, "ωB97M-V in C-PCM": -18.3}, "energy_without_thermal_terms_by_ωB97M-V_kJ_per_mol": -73.3, "centre": "Al2", "centre's_charge": 1.31, "centre's_neighbours": [{"atoms": "Al2–P5", "group": "PH₂, which leaves", "length_ang": 2.481, "bond_order": 0.58, "charge": -0.16}, {"atoms": "Al2–O1", "group": "OH₂", "length_ang": 1.997, "bond_order": 0.31, "charge": -0.69, "hydrogen_bonds_accepted": 0, "angle_from_the_leaving_atom": 174}, {"atoms": "Al2–O3", "group": "OH", "length_ang": 1.81, "bond_order": 0.52, "charge": -0.94, "hydrogen_bonds_accepted": 1, "angle_from_the_leaving_atom": 94}, {"atoms": "Al2–O4", "group": "OH₂", "length_ang": 1.955, "bond_order": 0.35, "charge": -0.72, "hydrogen_bonds_accepted": 0, "angle_from_the_leaving_atom": 91}, {"atoms": "Al2–O10", "group": "O(P)", "length_ang": 1.828, "bond_order": 0.47, "charge": -1.02, "hydrogen_bonds_accepted": 0, "angle_from_the_leaving_atom": 92}, {"atoms": "Al2–O11", "group": "OH₂", "length_ang": 2.013, "bond_order": 0.32, "charge": -0.69, "hydrogen_bonds_accepted": 0, "angle_from_the_leaving_atom": 92}], "other_changing_bonds": [{"atoms": "P5–H20", "length_ang": 1.691, "bond_order": 0.53}, {"atoms": "O6–H20", "length_ang": 1.242, "bond_order": 0.38}]}, {"point": "intermediate 3", "what": "an intermediate with the bond whole, and a new group other than water on the metal", "molecules": "AlH₁₁P₂O₈ + 2 H₂O", "free_energy_at_25_C_kJ_per_mol": {"ωB97M-V": -96.6, "PBE0-D3(BJ)": -88.2, "r²SCAN-D4": -102.1, "LC-ωPBE-D3(BJ)": -99.3, "ωB97M-V in C-PCM": -104.8}, "energy_without_thermal_terms_by_ωB97M-V_kJ_per_mol": -170.7, "centre": "Al2", "centre's_charge": 1.38, "centre's_neighbours": [{"atoms": "Al2–P5", "group": "PH₃, which leaves", "length_ang": 2.738, "bond_order": 0.36, "charge": 0.19}, {"atoms": "Al2–O1", "group": "OH₂", "length_ang": 1.936, "bond_order": 0.36, "charge": -0.71, "hydrogen_bonds_accepted": 0, "angle_from_the_leaving_atom": 172}, {"atoms": "Al2–O3", "group": "OH", "length_ang": 1.782, "bond_order": 0.58, "charge": -1.0, "hydrogen_bonds_accepted": 0, "angle_from_the_leaving_atom": 92}, {"atoms": "Al2–O4", "group": "OH₂", "length_ang": 1.932, "bond_order": 0.35, "charge": -0.72, "hydrogen_bonds_accepted": 0, "angle_from_the_leaving_atom": 87}, {"atoms": "Al2–O10", "group": "O(P)", "length_ang": 1.82, "bond_order": 0.47, "charge": -1.03, "hydrogen_bonds_accepted": 0, "angle_from_the_leaving_atom": 81}, {"atoms": "Al2–O11", "group": "OH₂", "length_ang": 1.952, "bond_order": 0.35, "charge": -0.73, "hydrogen_bonds_accepted": 0, "angle_from_the_leaving_atom": 84}]}, {"point": "saddle 4", "what": "Between the two ends of its descents, Al2–P5 breaks.", "unstable_mode_per_cm": "59i", "that_mode_mostly_changes": ["Al2–P5"], "free_energy_at_25_C_kJ_per_mol": {"ωB97M-V": -97.3, "PBE0-D3(BJ)": -85.1, "r²SCAN-D4": -101.3, "LC-ωPBE-D3(BJ)": -95.4, "ωB97M-V in C-PCM": -104.2}, "energy_without_thermal_terms_by_ωB97M-V_kJ_per_mol": -167.1, "note": "By ωB97M-V, with the thermal terms, it lies under a neighbouring minimum, and so is no barrier from that side.", "centre": "Al2", "centre's_charge": 1.42, "centre's_neighbours": [{"atoms": "Al2–P5", "group": "PH₃, which leaves", "length_ang": 2.983, "bond_order": 0.26, "charge": 0.15}, {"atoms": "Al2–O1", "group": "OH₂", "length_ang": 1.911, "bond_order": 0.38, "charge": -0.72, "hydrogen_bonds_accepted": 0, "angle_from_the_leaving_atom": 178}, {"atoms": "Al2–O3", "group": "OH", "length_ang": 1.766, "bond_order": 0.6, "charge": -0.99, "hydrogen_bonds_accepted": 0, "angle_from_the_leaving_atom": 81}, {"atoms": "Al2–O4", "group": "OH₂", "length_ang": 1.932, "bond_order": 0.35, "charge": -0.72, "hydrogen_bonds_accepted": 0, "angle_from_the_leaving_atom": 88}, {"atoms": "Al2–O10", "group": "O(P)", "length_ang": 1.801, "bond_order": 0.49, "charge": -1.03, "hydrogen_bonds_accepted": 0, "angle_from_the_leaving_atom": 81}, {"atoms": "Al2–O11", "group": "OH₂", "length_ang": 1.959, "bond_order": 0.35, "charge": -0.72, "hydrogen_bonds_accepted": 0, "angle_from_the_leaving_atom": 87}]}, {"point": "the products' complex", "molecules": "AlH₁₀PO₉ + H₃P + H₂O", "free_energy_at_25_C_kJ_per_mol": {"ωB97M-V": -120.6, "PBE0-D3(BJ)": -103.6, "r²SCAN-D4": -122.1, "LC-ωPBE-D3(BJ)": -116.7, "ωB97M-V in C-PCM": -121.0}, "energy_without_thermal_terms_by_ωB97M-V_kJ_per_mol": -191.3, "centre": "Al2", "centre's_charge": 1.46, "centre's_neighbours": [{"atoms": "Al2–P5", "group": "PH₃, which leaves", "length_ang": 4.383, "bond_order": 0, "charge": 0.06}, {"atoms": "Al2–O1", "group": "OH₂", "length_ang": 2.011, "bond_order": 0.31, "charge": -0.69, "hydrogen_bonds_accepted": 0}, {"atoms": "Al2–O3", "group": "OH", "length_ang": 1.789, "bond_order": 0.57, "charge": -1.01, "hydrogen_bonds_accepted": 0}, {"atoms": "Al2–O4", "group": "OH₂", "length_ang": 1.953, "bond_order": 0.35, "charge": -0.72, "hydrogen_bonds_accepted": 0}, {"atoms": "Al2–O10", "group": "O(P)", "length_ang": 1.827, "bond_order": 0.47, "charge": -1.03, "hydrogen_bonds_accepted": 0}, {"atoms": "Al2–O12", "group": "OH₂", "length_ang": 1.966, "bond_order": 0.35, "charge": -0.73, "hydrogen_bonds_accepted": 0}, {"atoms": "Al2–O13", "group": "OH₂", "length_ang": 1.97, "bond_order": 0.33, "charge": -0.69, "hydrogen_bonds_accepted": 0}]}], "barrier": {"at_25_C_kJ_per_mol": {"ωB97M-V": 32.1, "PBE0-D3(BJ)": 27.9, "r²SCAN-D4": 20.4, "LC-ωPBE-D3(BJ)": 21.9, "ωB97M-V in C-PCM": 34.5}, "range_over_the_methods_kJ_per_mol": 14.1, "that_range_as_percent_of_ωB97M-V's_barrier": 44, "by_ωB97M-V_it_runs": "from intermediate 2 to saddle 3", "its_parts_by_ωB97M-V_kJ_per_mol": {"energy_in_a_vacuum": 120.4, "the_continuum": -69.3, "zero_point_energy": -17.8, "thermal_enthalpy": 1.4, "minus_T_times_entropy": -2.5}, "the_same_rise_by_the_structures'_B3LYP-D4_kJ_per_mol": 33.9}, "rates": [{"celsius": 25, "barrier_by_ωB97M-V_kJ_per_mol": 32.1, "log10_of_the_rate_per_second_with_1_mol_per_L_of_etchant": {"ωB97M-V": 7.2, "PBE0-D3(BJ)": 7.9, "r²SCAN-D4": 9.2, "LC-ωPBE-D3(BJ)": 8.9, "ωB97M-V in C-PCM": 6.7}}, {"celsius": 80, "barrier_by_ωB97M-V_kJ_per_mol": 31.5, "log10_of_the_rate_per_second_with_1_mol_per_L_of_etchant": {"ωB97M-V": 8.2, "PBE0-D3(BJ)": 8.8, "r²SCAN-D4": 10.0, "LC-ωPBE-D3(BJ)": 9.7, "ωB97M-V in C-PCM": 7.9}}, {"celsius": 160, "barrier_by_ωB97M-V_kJ_per_mol": 34.0, "log10_of_the_rate_per_second_with_1_mol_per_L_of_etchant": {"ωB97M-V": 8.8, "PBE0-D3(BJ)": 9.8, "r²SCAN-D4": 10.5, "LC-ωPBE-D3(BJ)": 9.5, "ωB97M-V in C-PCM": 8.8}}], "another_path": {"mechanism": "direct: no adduct of the new group was found to lie on the path", "points": ["the reactants' complex", {"point": "saddle 5", "what": "Between the two ends of its descents, H14 moves from O1 to O9 and H20 moves from O6 to P5.", "unstable_mode_per_cm": "1175i", "that_mode_mostly_changes": ["O6–H20", "P5–H20"], "free_energy_at_25_C_kJ_per_mol": {"ωB97M-V": 14.5, "PBE0-D3(BJ)": 6.8, "r²SCAN-D4": -7.0, "LC-ωPBE-D3(BJ)": 4.8, "ωB97M-V in C-PCM": 12.0}, "energy_without_thermal_terms_by_ωB97M-V_kJ_per_mol": -47.5, "centre": "Al2", "centre's_charge": 1.32, "centre's_neighbours": [{"atoms": "Al2–P5", "group": "PH₂, which leaves", "length_ang": 2.481, "bond_order": 0.59, "charge": -0.15}, {"atoms": "Al2–O1", "group": "OH", "length_ang": 1.826, "bond_order": 0.5, "charge": -0.91, "hydrogen_bonds_accepted": 1, "angle_from_the_leaving_atom": 90}, {"atoms": "Al2–O3", "group": "OH₂", "length_ang": 2.005, "bond_order": 0.34, "charge": -0.7, "hydrogen_bonds_accepted": 0, "angle_from_the_leaving_atom": 90}, {"atoms": "Al2–O4", "group": "OH", "length_ang": 1.827, "bond_order": 0.49, "charge": -0.91, "hydrogen_bonds_accepted": 1, "angle_from_the_leaving_atom": 94}, {"atoms": "Al2–O11", "group": "OH₂", "length_ang": 2.013, "bond_order": 0.31, "charge": -0.69, "hydrogen_bonds_accepted": 0, "angle_from_the_leaving_atom": 176}, {"atoms": "Al2–O12", "group": "OH₂", "length_ang": 2.002, "bond_order": 0.33, "charge": -0.71, "hydrogen_bonds_accepted": 0, "angle_from_the_leaving_atom": 94}], "other_changing_bonds": [{"atoms": "O1–H14", "length_ang": 1.469, "bond_order": 0.22}, {"atoms": "P5–H20", "length_ang": 1.709, "bond_order": 0.53}, {"atoms": "O6–H20", "length_ang": 1.238, "bond_order": 0.39}, {"atoms": "O9–H14", "length_ang": 1.048, "bond_order": 0.62}]}, {"point": "intermediate 4", "what": "an intermediate with the bond whole, and no new group other than water on the metal", "molecules": "AlH₉PO₄⁺ + H₂PO₄⁻ + 2 H₂O", "free_energy_at_25_C_kJ_per_mol": {"ωB97M-V": -60.5, "PBE0-D3(BJ)": -59.8, "r²SCAN-D4": -69.1, "LC-ωPBE-D3(BJ)": -63.8, "ωB97M-V in C-PCM": -60.6}, "energy_without_thermal_terms_by_ωB97M-V_kJ_per_mol": -129.3, "centre": "Al2", "centre's_charge": 1.44, "centre's_neighbours": [{"atoms": "Al2–P5", "group": "PH₃, which leaves", "length_ang": 2.748, "bond_order": 0.37, "charge": 0.19}, {"atoms": "Al2–O1", "group": "OH", "length_ang": 1.766, "bond_order": 0.57, "charge": -0.92, "hydrogen_bonds_accepted": 1, "angle_from_the_leaving_atom": 83}, {"atoms": "Al2–O3", "group": "OH", "length_ang": 1.74, "bond_order": 0.67, "charge": -0.98, "hydrogen_bonds_accepted": 0, "angle_from_the_leaving_atom": 91}, {"atoms": "Al2–O4", "group": "OH₂", "length_ang": 1.915, "bond_order": 0.37, "charge": -0.72, "hydrogen_bonds_accepted": 0, "angle_from_the_leaving_atom": 176}, {"atoms": "Al2–O13", "group": "OH₂", "length_ang": 1.833, "bond_order": 0.44, "charge": -0.77, "hydrogen_bonds_accepted": 0, "angle_from_the_leaving_atom": 83}]}, {"point": "saddle 6", "what": "Between the two ends of its descents, Al2–O10 forms, Al2–P5 breaks, H15 moves from O10 to O13, H26 moves from O12 to O4 and H27 moves from O13 to O12.", "unstable_mode_per_cm": "19i", "that_mode_mostly_changes": ["Al2–O10"], "free_energy_at_25_C_kJ_per_mol": {"ωB97M-V": -26.8, "PBE0-D3(BJ)": -33.1, "r²SCAN-D4": -40.5, "LC-ωPBE-D3(BJ)": -36.5, "ωB97M-V in C-PCM": -40.5}, "energy_without_thermal_terms_by_ωB97M-V_kJ_per_mol": -86.2, "centre": "Al2", "centre's_charge": 1.41, "centre's_neighbours": [{"atoms": "Al2–P5", "group": "PH₃, which leaves", "length_ang": 2.477, "bond_order": 0.54, "charge": 0.24}, {"atoms": "Al2–O1", "group": "OH", "length_ang": 1.746, "bond_order": 0.6, "charge": -0.93, "hydrogen_bonds_accepted": 1, "angle_from_the_leaving_atom": 102}, {"atoms": "Al2–O3", "group": "OH", "length_ang": 1.755, "bond_order": 0.59, "charge": -0.91, "hydrogen_bonds_accepted": 1, "angle_from_the_leaving_atom": 103}, {"atoms": "Al2–O4", "group": "OH", "length_ang": 1.745, "bond_order": 0.62, "charge": -0.94, "hydrogen_bonds_accepted": 1, "angle_from_the_leaving_atom": 98}, {"atoms": "Al2–O10", "group": "OH(P)", "length_ang": 2.883, "bond_order": 0.08, "charge": -0.86, "hydrogen_bonds_accepted": 0, "angle_from_the_leaving_atom": 172}], "other_changing_bonds": [{"atoms": "O10–H15", "length_ang": 1.025, "bond_order": 0.65}, {"atoms": "O13–H15", "length_ang": 1.543, "bond_order": 0.18}]}, "the products' complex"], "barrier_at_25_C_kJ_per_mol": {"ωB97M-V": 33.6, "PBE0-D3(BJ)": 34.9, "r²SCAN-D4": 28.6, "LC-ωPBE-D3(BJ)": 27.3, "ωB97M-V in C-PCM": 30.2}}, "net_reaction": {"about": "That bond's reaction with the neutral reagent, between separate molecules in the continuum with no explicit water, each at 1 mol/L but for water, which is pure. Against eight measured equilibria, ωB97M-V's net reactions are 28 kJ/mol (109%) too favourable for the four in which HF replaces a borate's OH, and 6 (47%) off on average for the rest.", "smiles": "O=P(O)(O)O + [OH][Al]([OH])(<-[OH2])[PH2] >> O=P(O)(O)[O][Al]([OH])([OH])<-[OH2] + P", "free_energy_at_25_C_kJ_per_mol": {"ωB97M-V": -132.4, "PBE0-D3(BJ)": -121.5, "r²SCAN-D4": -131.7, "LC-ωPBE-D3(BJ)": -126.5, "CCSD(T)": -132.4, "ωB97M-V in C-PCM": -140.7}, "energy_without_thermal_terms_by_ωB97M-V_kJ_per_mol": -139.7}, "other_saddles_or_held_points": {"about": "These are the structures' own B3LYP-D4 energies, with no thermal terms, above the reactants' complex. None is on the paths above.", "list": [{"between": ["the products' complex", "an intermediate with the bond whole, and a new group other than water on the metal"], "is_a_saddle": true, "energy_kJ_per_mol": -18.4, "changing_bonds_ang": ["Al–P 2.76", "O–H 1.14", "O–H 1.64", "O–H 1.29"]}, {"between": ["intermediate 3", "an intermediate with the bond whole, and a new group other than water on the metal"], "is_a_saddle": true, "energy_kJ_per_mol": -11.1, "changing_bonds_ang": ["O–H 1.22", "O–H 1.21"]}, {"between": ["intermediate 4", "intermediate 3"], "is_a_saddle": true, "energy_kJ_per_mol": -10.9, "changing_bonds_ang": ["Al–O 3.09"]}, {"between": ["intermediate 4", "an intermediate with the bond whole, and a new group other than water on the metal"], "is_a_saddle": true, "energy_kJ_per_mol": -3.9, "changing_bonds_ang": ["O–H 1.47", "Al–O 2.56", "O–H 1.05"]}, {"between": ["the reactants' complex", "intermediate 2"], "is_a_saddle": true, "energy_kJ_per_mol": 36.2, "changing_bonds_ang": ["Al–O 2.12", "O–H 1.17", "O–H 1.62", "O–H 1.26"]}]}, "starts_in_the_search": 8412, "doubts": ["Some of these results are doubtful; see the notes after them."], "series": ["Al(OH)₂(H₂O) bound to an element of group V, in which what changes is the group that leaves", "M(OH)₂(H₂O)–PH₂, in which what changes is the element M", "Al(OH)₂(H₂O)–PH₂ with each etchant"], "structures_ang": {"the separate cluster": ["O 0.101 -1.007 1.812", "Al 0.025 -0.555 0.128", "O 0.577 -1.801 -0.960", "O 1.536 0.599 -0.050", "P -1.968 0.542 -0.502", "H -0.413 -0.489 2.446", "H -0.078 -2.422 -1.308", "H 1.779 0.935 -0.931", "H 1.648 1.335 0.578", "H -1.401 1.230 -1.612", "H -1.808 1.633 0.399"], "the reactants' complex": ["O -0.781 -0.287 1.559", "Al -1.824 -0.745 0.193", "O -0.734 -1.704 -0.813", "O -2.151 0.766 -0.815", "P -3.909 -1.711 0.679", "O 2.907 0.332 0.714", "P 2.502 -1.182 0.518", "O 1.482 -1.565 1.656", "O 1.716 -1.263 -0.841", "O 3.710 -2.035 0.553", "O -0.214 2.225 -1.397", "O 0.808 1.857 1.111", "O 1.563 0.717 -2.793", "H -1.199 -0.238 2.432", "H -1.042 -2.020 -1.674", "H -2.920 1.321 -0.607", "H -1.345 1.396 -1.102", "H -3.431 -2.466 1.786", "H -4.359 -0.620 1.477", "H 2.137 0.969 0.859", "H 0.587 -1.078 1.647", "H 0.680 -1.469 -0.819", "H 0.430 1.717 -1.958", "H 0.218 2.272 -0.511", "H 0.155 1.150 1.364", "H 0.850 2.478 1.854", "H 1.754 0.024 -2.123", "H 2.410 1.160 -2.949"], "saddle 1": ["O 0.381 -1.460 -0.835", "Al 1.003 -0.001 0.026", "O 2.078 -0.993 1.288", "O -0.107 0.617 1.276", "P 2.734 1.357 -0.836", "O -0.987 -0.840 -2.707", "P -1.415 0.618 -2.449", "O -0.330 1.103 -1.352", "O -1.469 1.491 -3.644", "O -2.794 0.662 -1.687", "O -2.634 -0.165 0.761", "O 0.786 -2.711 2.780", "O -0.893 2.998 0.278", "H 0.930 -2.255 -0.888", "H 2.898 -1.402 0.967", "H -0.225 3.697 0.348", "H 1.603 -1.667 1.872", "H 2.580 0.966 -2.194", "H 3.827 0.482 -0.583", "H -0.325 -1.249 -1.851", "H -0.571 1.970 -0.866", "H -2.768 0.291 -0.735", "H -2.660 -1.132 0.820", "H -1.703 0.090 1.010", "H -0.098 -2.863 2.408", "H 0.623 -2.371 3.674", "H 0.151 0.468 2.196", "H -0.615 2.297 0.920"], "intermediate 1": ["O 0.138 -2.365 0.475", "Al 0.879 -0.760 1.048", "O 2.128 -0.072 0.005", "O 2.260 -1.821 2.049", "P 0.087 0.252 3.037", "O -1.426 -1.754 -1.363", "P -1.484 -0.247 -1.320", "O -0.525 0.161 -0.051", "O -0.757 0.403 -2.564", "O -2.819 0.404 -1.166", "O 1.768 -0.186 -2.623", "O -2.891 3.081 -0.796", "O -0.481 2.658 0.314", "H 0.678 -3.167 0.390", "H 3.051 -0.191 0.265", "H 2.889 -2.369 1.548", "H 1.974 -2.354 2.811", "H 0.381 -0.813 3.932", "H -1.277 -0.107 2.862", "H -0.522 -2.282 -0.321", "H -0.500 1.196 0.119", "H 0.225 0.146 -2.649", "H 1.922 -1.099 -2.909", "H 1.958 -0.177 -1.639", "H -2.858 3.529 -1.655", "H -2.938 2.112 -1.006", "H -1.357 2.957 -0.055", "H -0.506 2.867 1.261"], "saddle 2": ["O 0.136 -2.360 0.461", "Al 0.830 -0.723 1.013", "O 2.119 -0.034 0.013", "O 2.225 -1.777 2.049", "P 0.017 0.264 3.014", "O -1.453 -1.773 -1.352", "P -1.479 -0.260 -1.307", "O -0.523 0.169 -0.079", "O -0.771 0.360 -2.587", "O -2.820 0.395 -1.174", "O 1.783 -0.176 -2.618", "O -2.830 3.031 -0.680", "O -0.437 2.571 0.229", "H 0.698 -3.145 0.365", "H 3.034 -0.172 0.291", "H 2.855 -2.329 1.553", "H 1.923 -2.315 2.801", "H 0.373 -0.762 3.930", "H -1.329 -0.166 2.861", "H -0.536 -2.286 -0.333", "H -0.469 1.351 0.087", "H 0.212 0.125 -2.660", "H 1.961 -1.089 -2.891", "H 1.965 -0.153 -1.632", "H -2.847 3.523 -1.515", "H -2.914 2.070 -0.934", "H -1.346 2.889 -0.086", "H -0.377 2.772 1.179"], "intermediate 2": ["O 1.744 1.154 -0.184", "Al 0.037 1.219 0.337", "O -0.500 1.635 -1.523", "O 0.477 0.522 2.195", "P -0.988 3.152 1.265", "O -0.954 -0.268 0.199", "P -1.288 -1.599 -0.473", "O -0.186 -1.903 -1.567", "O -2.637 -1.671 -1.099", "O -1.154 -2.716 0.648", "O 1.168 -2.071 1.837", "O 2.204 -1.419 -0.596", "O -2.942 0.857 -2.190", "H 2.382 1.352 0.516", "H -1.436 1.396 -1.810", "H 0.776 -0.428 2.192", "H 1.128 1.022 2.712", "H -0.492 4.096 0.324", "H -0.011 3.446 2.256", "H 1.730 -1.979 1.029", "H 0.765 -1.772 -1.256", "H -0.322 -2.603 1.190", "H 1.663 -2.620 2.464", "H -0.305 2.522 -1.865", "H 3.013 -1.618 -1.091", "H 2.142 -0.420 -0.506", "H -3.068 0.786 -3.148", "H -2.946 -0.075 -1.858"], "saddle 3": ["O -2.017 1.527 0.229", "Al -0.835 -0.061 0.482", "O -0.180 0.658 2.008", "O -1.696 -0.702 -1.151", "P 0.445 -2.174 0.713", "O 2.564 -0.736 -0.647", "P 1.885 0.567 -1.155", "O 1.900 0.695 -2.654", "O 2.709 1.794 -0.550", "O 0.463 0.669 -0.578", "O -2.456 -0.843 1.383", "O -0.374 -0.590 -3.419", "O 2.177 1.846 2.038", "H -2.292 1.743 -0.678", "H 1.289 1.371 2.075", "H -1.188 -0.675 -2.025", "H -2.232 -1.508 -1.132", "H 0.683 -2.648 2.020", "H -0.029 -3.352 0.098", "H 1.803 -1.513 -0.047", "H -0.554 0.353 2.845", "H 2.583 1.855 0.449", "H -3.069 -0.217 1.806", "H -2.289 -1.546 2.033", "H 0.465 -0.088 -3.233", "H -0.853 -0.060 -4.075", "H -1.693 2.352 0.627", "H 2.789 1.285 2.539"], "intermediate 3": ["O 1.346 -0.710 -1.334", "Al 0.231 0.779 -0.798", "O 0.390 1.681 -2.326", "O -1.402 0.001 -1.478", "P -1.315 2.741 0.322", "O 0.760 -1.795 2.340", "P 0.519 -0.318 2.153", "O 1.724 0.592 2.329", "O -0.587 0.059 3.275", "O -0.159 -0.023 0.788", "O 1.712 1.726 0.050", "O 0.739 -2.924 -0.045", "O -1.856 -2.475 -0.772", "H 1.468 -0.851 -2.286", "H 1.270 -3.732 -0.092", "H -1.555 0.111 -2.429", "H -1.616 -0.958 -1.238", "H -1.530 4.041 -0.192", "H -2.664 2.415 0.591", "H -0.949 -2.788 -0.535", "H 1.880 1.357 0.989", "H -0.799 1.007 3.298", "H 1.173 -1.604 -0.906", "H 2.555 1.750 -0.428", "H 0.973 2.450 -2.316", "H 0.783 -2.594 0.903", "H -2.150 -3.048 -1.496", "H -0.945 3.109 1.635"], "saddle 4": ["O 1.089 -1.082 -1.324", "Al 0.305 0.604 -0.883", "O 0.635 1.429 -2.410", "O -1.432 0.039 -1.512", "P -0.885 3.270 -0.267", "O -0.306 -1.875 2.083", "P 0.173 -0.439 2.042", "O 1.665 -0.203 2.171", "O -0.599 0.275 3.269", "O -0.347 0.264 0.760", "O 1.928 1.243 0.009", "O 0.978 -3.207 0.146", "O -2.259 -1.960 0.018", "H 1.034 -1.924 -0.754", "H 0.389 -3.875 -0.238", "H -1.544 -0.144 -2.458", "H -1.800 -0.745 -0.993", "H -0.102 4.410 -0.574", "H -2.018 3.659 -1.024", "H -1.610 -1.989 0.760", "H 2.042 0.739 0.879", "H -0.342 1.204 3.396", "H 1.974 -1.060 -1.722", "H 2.768 1.216 -0.475", "H 1.344 2.084 -2.414", "H 0.489 -2.837 0.931", "H -2.207 -2.833 -0.400", "H -1.364 3.739 0.982"], "the products' complex": ["O 0.602 2.123 -1.326", "Al -0.627 0.537 -1.202", "O -1.116 0.729 -2.912", "O -1.767 -1.025 -0.934", "P 2.936 -1.213 0.656", "O -1.653 1.425 2.000", "P -0.428 0.529 1.953", "O -0.530 -0.796 2.673", "O 0.740 1.409 2.659", "O 0.032 0.323 0.489", "O -1.014 -2.730 0.907", "O -2.032 1.729 -0.516", "O 0.838 -0.626 -1.817", "H 0.846 2.547 -0.487", "H -2.030 1.703 0.504", "H -1.475 -1.729 -0.270", "H -2.076 -1.478 -1.734", "H 3.220 -0.028 1.381", "H 2.263 -1.873 1.713", "H 1.554 -0.830 -1.170", "H -0.793 -2.060 1.617", "H 1.573 0.921 2.768", "H 0.351 2.835 -1.937", "H -0.170 -3.149 0.680", "H -1.769 1.414 -3.098", "H -2.936 1.538 -0.811", "H 1.269 -0.400 -2.658", "H 4.196 -1.826 0.870"], "saddle 5": ["O -0.791 -0.754 -1.483", "Al -0.634 0.053 0.147", "O -0.520 0.746 2.025", "O -0.369 1.750 -0.476", "P 1.787 -0.488 0.189", "O 2.833 0.674 -2.299", "P 1.689 1.014 -3.294", "O 0.804 2.167 -2.670", "O 0.749 -0.254 -3.410", "O 2.182 1.421 -4.641", "O -2.612 0.420 0.225", "O -1.176 -1.664 1.022", "O -0.201 -1.473 3.534", "H 0.115 -0.450 -2.598", "H 0.703 -1.766 3.733", "H 0.340 1.974 -1.752", "H -0.058 2.398 0.171", "H 2.452 0.006 1.334", "H 2.082 -1.861 0.347", "H 2.492 0.145 -1.234", "H -0.376 0.076 2.740", "H -1.241 1.325 2.323", "H -2.874 1.355 0.241", "H -3.149 -0.036 0.894", "H -0.844 -1.828 1.940", "H -0.968 -2.452 0.494", "H -1.692 -0.826 -1.827", "H -0.725 -1.674 4.326"], "intermediate 4": ["O 0.847 -0.608 1.683", "Al 1.358 -0.912 0.019", "O 2.713 -1.862 -0.515", "O 0.125 -2.347 -0.275", "P 2.999 1.238 0.505", "O -0.378 1.602 2.228", "P -1.363 2.139 1.105", "O -2.476 0.955 0.940", "O -2.010 3.385 1.608", "O -0.680 2.183 -0.241", "O -2.324 -1.436 -0.447", "O -1.161 -0.807 -2.869", "O 0.582 0.225 -1.191", "H 0.316 -1.306 2.095", "H 3.595 -1.475 -0.564", "H -0.849 -2.089 -0.310", "H 0.294 -2.943 -1.023", "H 2.406 2.455 0.903", "H 3.842 1.742 -0.510", "H 0.112 0.738 2.001", "H -3.060 0.863 1.711", "H 3.961 1.132 1.534", "H -3.095 -1.971 -0.206", "H -2.394 -0.596 0.066", "H -1.795 -1.046 -2.155", "H -1.613 -0.136 -3.403", "H 0.078 1.046 -0.800", "H -0.031 -0.167 -1.888"], "saddle 6": ["O -1.405 0.502 -0.181", "Al -0.168 0.830 1.005", "O 0.016 -0.457 2.184", "O 1.268 1.679 0.494", "P -1.210 2.654 2.318", "O 2.590 -3.381 -0.522", "P 1.379 -2.621 -0.135", "O 1.170 -2.604 1.423", "O 0.112 -3.256 -0.820", "O 1.382 -1.086 -0.491", "O -2.127 -2.032 -0.503", "O 0.765 2.391 -2.111", "O 0.869 -0.215 -2.847", "H -1.394 1.000 -1.011", "H 1.176 -0.807 -1.455", "H 0.681 -1.768 1.771", "H 2.051 1.130 0.343", "H -0.490 3.149 3.420", "H -2.462 2.378 2.897", "H -0.017 -0.484 -3.135", "H -1.893 -1.068 -0.379", "H -0.779 -2.775 -0.664", "H 1.475 2.951 -2.460", "H -2.571 -2.298 0.317", "H -0.731 -0.650 2.770", "H 0.991 2.237 -1.159", "H 0.806 0.763 -2.675", "H -1.485 3.836 1.605"]}, "notes_on_the_results": {"doubts": ["For saddle 6: the surface is so flat that the vibrations don't confirm it as a saddle."]}, "run_times": ["search by a learned potential (OrbMol-v2) plus a model of solvation (28 atoms): 710 s on 32 vCPUs (AMD EPYC).", "convergence of saddles, with the descents to their ends, by B3LYP-D4 in C-PCM water, in PySCF, 18 runs (28 atoms): 288 to 2,190 s each on 16 vCPUs (AMD EPYC, Intel Xeon).", "relaxation of the lowest candidates by B3LYP-D4 in C-PCM water, in PySCF, 11 runs (28 atoms): 66 to 558 s each on 16 vCPUs (AMD EPYC, Intel Xeon).", "search by a learned potential (OrbMol-v2) plus a model of solvation, 6 runs (11 to 28 atoms): 80 to 2,700 s each on 16 vCPUs (AMD EPYC, Intel Xeon).", "vibrations by B3LYP-D4 in C-PCM water, in PySCF, 15 runs (28 atoms): 524 to 925 s each on 32 vCPUs (AMD EPYC, Intel Xeon).", "def2-TZVPD single points in PySCF, in four functionals in SMD water, and in ωB97M-V also in C-PCM and a vacuum, 26 runs (28 atoms): 575 to 1,225 s each on 8 vCPUs (AMD EPYC, Intel Xeon).", "relaxation of the lowest candidates by B3LYP-D4 in C-PCM water, in PySCF, 5 runs (4 to 17 atoms): 14 to 306 s each on 4 vCPUs (AMD EPYC, Intel Xeon).", "vibrations by B3LYP-D4 in C-PCM water, in PySCF, 3 runs (4 to 11 atoms): 8 to 270 s each on 4 vCPUs (AMD EPYC).", "vibrations by B3LYP-D4 in C-PCM water, in PySCF, 3 runs (15 to 17 atoms): 205 to 213 s each on 16 vCPUs (AMD EPYC).", "def2-TZVPD single points in PySCF, in four functionals in SMD water, and in ωB97M-V also in C-PCM and a vacuum, 6 runs (4 to 17 atoms): 18 to 301 s each on 4 vCPUs (AMD EPYC, Intel Xeon).", "search by a learned potential (OrbMol-v2) plus a model of solvation, 2 runs (4 to 8 atoms): 14 to 161 s each on 4 vCPUs (AMD EPYC).", "relaxation of the lowest candidates by B3LYP-D4 in C-PCM water, in PySCF (15 atoms): 295 s on 8 vCPUs (AMD EPYC)."]}